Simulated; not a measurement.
{"formula": "Ba2SrAl2Sn2", "space_group": "Immm", "property": "Mössbauer parameters", "of": {"nucleus": "119Sn"}, "method": {"name": "r²SCAN", "program": "dft", "known_error": "In our tests its isomer shifts missed 27 measured ones by 0.12 mm/s on average, and its splittings were typically a quarter off, and too large for tin(II)."}, "notes": ["The parameters are for atoms at rest. Velocities are for the γ ray of 23.87 keV. The splitting has the sign of eQVzz, for the excited level's tabulated quadrupole moment Q of −132 mb (Stone, IAEA, INDC(NDS)-0833, 2021).", "The isomer shift is against CaSnO₃ or SnO₂, from the density at the nucleus by a straight line that is fitted to the measured shifts of 27 sites. How well it ranks similar crystals hasn't been tested.", "Spin–orbit coupling is left out, which can move the gradients at and beside Sn. In our tests it moved some heavy elements' by next to nothing, and Bi's in Bi₂Se₃ by over half."], "structure": {"cell": {"a": 4.579, "b": 5.137, "c": 20.676}, "sites": [["Ba", "4i", 0, 0, 0.1818], ["Sr", "2b", 0, 0.5, 0.5], ["Al", "4j", 0.5, 0, 0.4394], ["Sn", "4i", 0, 0, 0.3664]], "relaxed_in": "r²SCAN", "starting_structure": "a calculated one from the Open Quantum Materials Database"}, "values": {"sites": {"Sn": {"isomer_shift_mm_per_s": 1.86, "quadrupole_splitting_mm_per_s": 0.48, "Vzz_1e21_V_per_m2": -5.58, "asymmetry": 0.53, "Vzz_axis": "along b"}}}, "ground_state": {"method": "r²SCAN", "program": "dft", "energy_above_hull_meV_per_atom": 19, "magnetic_order": "none"}, "notes_on_the_results": {"notes": ["By Löwdin's projections, Sn's valence shell holds 1.30 s and 3.10 p electrons, of which the p orbital along the axis of Vzz holds 1.12 electrons, and the two across it 0.99 each on average. These counts move charge from anions to cations, so they compare only between sites with like neighbours, and to about 0.03 electron. In our tests an imbalance of under 0.2 electron followed the gradient poorly. In a few test crystals an s electron was worth about +3.6 mm/s of shift, and a p electron −0.4."]}, "run_times": {"this_property": ["r²SCAN single point with electric field gradients, 2 runs (7 atoms): 11 s (784 k-points) and 16 s (1,600 k-points) on 16 vCPUs (AMD EPYC).", "r²SCAN single point (7 atoms, 392 k-points): 28 s on 4 vCPUs (AMD EPYC).", "Together these used 9.1 vCPU-minutes."]}}